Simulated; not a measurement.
{"formula": "KPbHF6", "space_group": "P1", "property": "orbital make-up of the electronic states", "method": {"name": "r²SCAN, with Löwdin's projections of the states", "program": "our DFT code", "known_error": "In our tests on 61 crystals, our DFT code and VASP agreed within 0.05 eV on a centre and 1 point on a share nine times in ten, but another choice of orbitals often changes a share by 10 to 60% of itself, and typically moves a centre by 0.1 eV, or by 0.3 for an early metal's d and 0.7 for a metal's p."}, "notes": ["Our DFT code projects the states on free atoms' orbitals, made orthogonal by Löwdin's method, and our own script averages over energy, so counts and shares are approximate.", "A shell's centre is the mean energy of the middle 80% of its filled states, over all its element's atoms, and its marks are the means around their 10% and 90% points. Its count includes its share of the bonds, so a formally empty shell has one too.", "What a shell has below the lowest energy that is counted, as in the 2s bands of N, O and F, is left out, so its count can be short.", "Energies are from the valence-band top, and states are counted down to −12 eV, or −17 for K 3p and Pb 6s. A shell may have gaps between its marks, so its centre is a mean and needn't be a level. Weight in a distant band can pull a mark far out, and the centre too.", "The shares of the highest filled and the lowest empty state are means over any states that are degenerate with them. Those within 0.3 eV can differ, since a flatter band nearby can outweigh that state.", "The rest of the states lies in shells that aren't named, such as most elements' outer s, or in no orbital, as between the atoms. Most metals' empty p shells aren't projected on, so their neighbours' counts and shares take in part of that weight.", "These states are calculated without spin–orbit coupling, which would split Pb 6p.", "The remaining notes are on the crystal's structure and ground state.", "The gap of a halide in r²SCAN is typically 25 to 35% too narrow, by our tests."], "caution": "The crystal's structure or ground state is in some doubt; see the notes after the results.", "values": {"filled_shells": {"K 3p": {"electrons_per_atom": 6.0, "centre_eV": -8.89, "lower_mark_eV": -9.0, "upper_mark_eV": -8.8}, "Pb 6s": {"electrons_per_atom": 0.8, "centre_eV": -5.63, "lower_mark_eV": -6.4, "upper_mark_eV": -5.0}, "Pb 6p": {"electrons_per_atom": 0.7, "centre_eV": -2.39, "lower_mark_eV": -3.5, "upper_mark_eV": -1.0}, "H 1s": {"electrons_per_atom": 0.3, "centre_eV": -5.81, "lower_mark_eV": -6.4, "upper_mark_eV": -4.8}, "F 2p": {"electrons_per_atom": 5.6, "centre_eV": -1.16, "lower_mark_eV": -3.7, "upper_mark_eV": -0.2}}, "shares_within_0.3_eV_of_the_valence_band_top_percent": {"F 2p": 98, "the rest": 1}, "shares_within_0.3_eV_of_the_conduction_band_bottom_percent": {"F 2p": 40, "Pb 6s": 40, "H 1s": 1, "Pb 6p": 1, "the rest": 18}, "shares_of_the_highest_filled_state_percent": {"F 2p": 98, "the rest": 2}, "shares_of_the_lowest_empty_state_percent": {"F 2p": 37, "Pb 6s": 37, "H 1s": 1, "the rest": 24}}, "structure": {"cell": {"a": 4.787, "b": 5.369, "c": 5.934, "alpha": 86.16, "beta": 64.89, "gamma": 81.86}, "sites": [["K", "1a", 0, 0, 0], ["Pb", "1a", 0.6523, 0.5582, 0.6028], ["H", "1a", 0.3638, 0.4888, 0.2945], ["F", "1a", 0.0984, 0.6043, 0.315], ["F", "1a", 0.2034, 0.4771, 0.8009], ["F", "1a", 0.5086, 0.879, 0.4608], ["F", "1a", 0.5737, 0.3972, 0.2845], ["F", "1a", 0.6096, 0.7608, 0.8988], ["F", "1a", 0.8374, 0.2066, 0.642]], "relaxed_in": "r²SCAN", "starting_structure": "a calculated one from the Alexandria database"}, "ground_state": {"method": "r²SCAN", "program": "our DFT code", "energy_above_hull_meV_per_atom": 47, "magnetic_order": "none"}, "notes_on_the_results": {"notes": ["The highest energy at which K 3p holds most of the states is −8.84 eV, and the next band begins 2.35 eV above that.", "The remaining notes are on the crystal's structure and ground state.", "Started from a learned potential's guess instead, DFT relaxes the crystal into another form, with space group P1 and 15.21 Å³ per atom, which is 25 meV per atom lower, and which the energy above the hull doesn't count."]}, "run_times": {"this_property": ["Our DFT code, r²SCAN single point with density of states (9 atoms, 150 k-points, 1,573-point k-mesh for the density of states): 59 s on 16 vCPUs (Intel Xeon)."]}}